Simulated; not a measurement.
{"material": "amorphous Si₉₃Ti₇ oxynitride with 23% N", "family": "silicate, aluminate and oxynitride glasses", "design": {"Al": 0, "Mg": 0, "Sr": 0, "La": 0, "Y": 0, "Sc": 0, "Ta": 0, "Ti": 7, "nitrogen": 23}, "nominal_atomic_percent": {"Si": 33.29, "Ti": 2.51, "O": 49.44, "N": 14.77}, "method": "A learned potential (a NEP fitted to r²SCAN) cooled 16 melts of about 400 atoms from 4171 K at 7 K/ps in LAMMPS. Anions were kept from pairing in the melts, and any percentage of N in the name is of the anions. The densities and neighbours are the potential's, at 300 K, over the 16 that stayed amorphous. The mean coordination counts the anions around a cation, which lie within 2.1 Å of Si and 2.55 Å of Ti, or 0.1 Å more for nitrogen. The neighbours are counted in the same way. The rest are means over small cells, which the potential quenched faster. r²SCAN in the DFT code relaxed the atoms without spin, in a cell whose volume the potential had set, and HSE06 was run on the result. A gap lies between a cell's highest filled and lowest empty levels at Γ, so tail and defect states count. The formation energy is from the elements' crystals and O₂ and N₂ molecules, with no correction. The quench is many orders of magnitude faster than any real melt's, and the glass has no hydrogen or pores, so a deposited film may be denser or lighter. This composition may crystallise, unmix or lose nitrogen when it is really melted.", "check_against_measurements": {"summary": "This method's density was compared with 56 measurements on bulk silicate, aluminate and oxynitride glasses, of which 23 were new after the potential's last refit. It was 4% low on average and 11% low at worst, in the only glass with Ta, and a change between two glasses was off by 3.7% (root mean square). Only one glass had Ti, and every one with nitrogen also had Mg, Sr, Sc, Y or La. The number density is the same quantity over the known mean mass, so it has the same errors. No deposited film was compared, and nor was any gap, formation energy or coordination number.", "properties": {"density": {"bar": "met", "least_change_taken_as_resolved": "8%"}, "number density": {"bar": "met", "least_change_taken_as_resolved": "8%"}}}, "density_g_per_cm3": {"mean": 2.503, "standard_error": 0.013}, "atoms_per_nm3": {"mean": 73.441, "standard_error": 0.377}, "mean_coordination": {"mean": 4.031, "standard_error": 0.004}, "formation_energy_ev_per_atom": {"mean": -2.421, "standard_error": 0.015}, "r2scan_gap_ev": {"mean": 2.058, "standard_error": 0.45}, "hse06_gap_ev": {"mean": 3.224, "standard_error": 0.468}, "each_glass_density_g_per_cm3": [2.621, 2.481, 2.52, 2.53, 2.462, 2.43, 2.543, 2.434, 2.532, 2.458, 2.496, 2.536, 2.491, 2.44, 2.533, 2.545], "neighbours": {"Si": {"O": {"number": 2.796, "distance_angstrom": 1.632}, "N": {"number": 1.202, "distance_angstrom": 1.736}}, "Ti": {"O": {"number": 2.888, "distance_angstrom": 1.903}, "N": {"number": 1.594, "distance_angstrom": 2.008}}}, "small_cells": {"asked": 6, "relaxed": 6, "with_hse06": 6, "whose_relaxation_ended_early": 0, "with_crystalline_order": 0}, "run_times": ["a learned potential's quench at 7 K/ps in LAMMPS, 4 melts to a run, 4 runs (397 to 402 atoms): 5,057 to 5,286 s each on 4 vCPUs (AMD EPYC).", "a learned potential's quench of 6 small cells in LAMMPS (81 atoms): 276 s on 4 vCPUs (AMD EPYC).", "r²SCAN relaxation, 6 runs (81 atoms): 23 to 66 s each on 16 vCPUs (AMD EPYC).", "r²SCAN single point, 6 runs (81 atoms): 5 to 11 s each on 16 vCPUs (AMD EPYC, Intel Xeon).", "HSE06 single point, 6 runs (81 atoms): 18 to 40 s each on 16 vCPUs (AMD EPYC)."]}